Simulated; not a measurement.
{"formula": "Sr2RhCu3Ga4", "space_group": "P-4m2", "property": "Bader charges", "method": {"name": "r²SCAN, with Bader's analysis of the density", "program": "our DFT code", "known_error": "In our tests on over 100 crystals, our DFT code's and VASP's mean charges of an element differed by 0.01 e in the median, and by about 0.3 e at most, in perchlorates, where our DFT code's match a calculation with all the electrons."}, "notes": ["Sites are numbered by element in the order of the structure's list, and are given only where an element's atoms differ by 0.05 e or more.", "A Bader charge is not an oxidation state: in a salt it's usually smaller, and in an alloy it also counts how the atoms share the space.", "Our own script averages the atoms' charges, and gives any maximum of the density on a bond between two like atoms of a non-metal or metalloid to those atoms.", "Electrons between the atoms, as in an electride, count as an atom's unless the density has a maximum there."], "values": {"mean_charges_e": {"Sr": 1.37, "Rh": -0.86, "Cu": -0.49, "Ga": -0.11}, "charges_of_unlike_sites_e": {"Cu1": -0.27, "Cu2": -0.6, "Ga1": -0.12, "Ga2": -0.14, "Ga3": -0.09}, "mean_basin_volumes_Å3": {"Sr": 18.2, "Rh": 22.1, "Cu": 18.0, "Ga": 18.8}}, "structure": {"cell": {"a": 4.221, "c": 10.528}, "sites": [["Sr", "2g", 0, 0.5, 0.25], ["Rh", "1a", 0, 0, 0], ["Cu", "1b", 0.5, 0.5, 0], ["Cu", "2g", 0, 0.5, 0.6303], ["Ga", "1c", 0.5, 0.5, 0.5], ["Ga", "1d", 0, 0, 0.5], ["Ga", "2g", 0, 0.5, 0.8773]], "relaxed_in": "r²SCAN", "starting_structure": "a calculated one from the Alexandria database"}, "ground_state": {"method": "r²SCAN", "program": "our DFT code", "energy_above_hull_meV_per_atom": 57, "magnetic_order": "none"}, "run_times": {"this_property": ["Our DFT code, r²SCAN single point with Bader charges (10 atoms, 486 k-points): 55 s on 4 vCPUs (AMD EPYC)."]}}